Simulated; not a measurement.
{"formula": "Zr3PdZn2", "space_group": "P4/mmm", "property": "plasma frequency and Fermi velocity", "method": {"name": "r²SCAN", "program": "The DFT code and BoltzTraP2 26.3.1", "known_error": "In our tests on 28 metals, its plasma frequencies missed the measured ones by 13% in the median and were mostly too high, most of all in the magnets Fe and FeSn, at 1.7 and 2.6 times the measured."}, "notes": ["BoltzTraP2 interpolated the bands from 1118 irreducible k-points. The sums over the Fermi surface are at 300 K, without spin–orbit coupling, averaged over magnetic domains. The plasma frequency is Drude's, unscreened. All electrons are taken to have one mean free path λ, which isn't calculated. Correlations that make electrons heavier are left out.", "These are the figures of the magnetic order that is given, and can change much with that order."], "caution": "The crystal's structure or ground state is in some doubt; see the notes after the results.", "values": {"plasma_frequency_eV": 2.88, "rms_fermi_velocity_1e5_m_per_s": 3.06, "resistivity_times_mean_free_path_1e-16_ohm_m2": 20.8, "lowest_plasma_frequency_eV": 2.47, "highest_plasma_frequency_eV": 3.06, "resistivity_times_mean_free_path_along_best_axis_1e-16_ohm_m2": 19.5, "resistivity_times_mean_free_path_along_worst_axis_1e-16_ohm_m2": 24.0}, "structure": {"cell": {"a": 3.336, "c": 9.93}, "sites": [["Zr", "1a", 0, 0, 0], ["Zr", "2g", 0, 0, 0.3319], ["Pd", "1d", 0.5, 0.5, 0.5], ["Zn", "2h", 0.5, 0.5, 0.1655]], "relaxed_in": "r²SCAN", "starting_structure": "a calculated one from the Alexandria database"}, "ground_state": {"method": "r²SCAN", "program": "dft", "energy_above_hull_meV_per_atom": 44, "magnetic_order": "antiferromagnetic", "kind_of_order_is_decided_in_this_method": false}, "notes_on_the_results": {"notes": ["The plasma frequency is 3.06 eV in the ab plane and 2.47 along c, with a root mean square of 2.88. On their own k-mesh, these sums have 0.62 states per eV and atom at the Fermi level.", "The resistivity times λ is 19.5 × 10⁻¹⁶ Ω m² in the ab plane and 24.0 along c, with a harmonic mean of 20.8.", "The remaining notes are on the crystal's structure and ground state.", "The magnetic order is undecided, since the lowest states are too close to rank with confidence. DFT often gives a metal weak moments that the real one lacks, so this one's may not be real."]}, "run_times": {"this_property": ["r²SCAN single point with band energies, 8 runs (12 atoms, 486 k-points, spin-polarised): from 29 s (bands at 68 k-points) to 1.8 min (bands at 320 k-points) on 16 vCPUs (AMD EPYC), summing to 8.6 min.", "BoltzTraP2, band interpolation and Boltzmann transport, 4 runs (12 atoms, 18 bands): from 4 s (68 irreducible k-points) to 10 s (1,118 irreducible k-points) on 4 vCPUs (AMD EPYC), summing to 24 s.", "Together these used 2.3 vCPU-hours."]}}